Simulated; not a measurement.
{"formula": "Cs2B12H12", "space_group": "Fm-3", "property": "phonon spectrum", "method": {"name": "harmonic phonons by finite displacements in r²SCAN", "program": "The DFT code for the forces and phonopy 4.13 for the interpolation, with our own scripts for the force constants and sums", "known_error": "In our tests of r²SCAN on insulators without moments, the highest optical frequency at Γ, without any longitudinal shift, was typically 1.3% from the measured one (91 crystals) and the entropy at 298 K 1.2% (62), with nine in ten within about 6 and 4%, but one soft polar mode was 30% too low."}, "notes": ["The force constants are from frozen waves at 6 distinct wavevectors, on a superlattice that is at least 22 Å across.", "The LO–TO splitting is from Born charges and ε∞ found by perturbation theory with r²SCAN.", "The sums over the modes are given whether or not the crystal survives to each temperature, and leave out anharmonicity and thermal expansion.", "An instability between the calculated wavevectors could be missed, as could a weak one to a uniform strain.", "The Debye temperature is that of a Debye spectrum with the same mean frequency, and can lie far from the usual one, which rests on the sound waves.", "The dispersion's lines are in the reciprocal axes of the conventional cell, and run from Γ up to the wave that doubles the primitive cell. A point with * is interpolated, which is least sure for the lowest branches, and can make a real mode imaginary. At ζ = 0 the longitudinal modes have their shift for that direction.", "The remaining notes are on the crystal's structure and ground state.", "The gap in r²SCAN is typically 20 to 30% too narrow, by our tests."], "values": {"has_imaginary_modes": false, "highest_frequency_cm-1": 2587, "optical_frequencies_at_gamma_cm-1": [56, 56, 56, 89, 89, 89, 118, 118, 118, 546, 546, 546, 558, 558, 591, 591, 596, 596, 596, 682, 692, 692, 692, 727, 727, 727, 762, 767, 767, 767, 772, 772, 774, 774, 774, 786, 796, 796, 796, 884, 884, 884, 913, 939, 948, 948, 948, 950, 950, 950, 960, 960, 982, 982, 982, 996, 996, 996, 998, 998, 1088, 1088, 1088, 2540, 2540, 2540, 2550, 2550, 2550, 2552, 2552, 2554, 2554, 2554, 2587], "frequencies_at_zone_boundary_cm-1": {"L": [32, 32, 51, 51, 56, 63, 87, 87, 89, 115, 117, 117, 546, 546, 547, 558, 558, 590, 590, 596, 596, 596, 681, 692, 692, 692, 729, 729, 729, 761, 767, 767, 767, 771, 771, 774, 776, 776, 786, 796, 796, 796, 884, 884, 884, 913, 938, 947, 947, 947, 951, 951, 952, 960, 960, 982, 982, 982, 996, 996, 996, 998, 998, 1089, 1089, 1090, 2541, 2543, 2543, 2545, 2545, 2551, 2551, 2553, 2556, 2556, 2568, 2587], "X": [44, 46, 46, 49, 51, 67, 82, 88, 90, 113, 115, 119, 546, 547, 547, 558, 558, 589, 590, 595, 595, 596, 681, 691, 691, 692, 728, 730, 730, 761, 767, 768, 768, 769, 771, 775, 776, 776, 786, 795, 796, 796, 884, 885, 885, 914, 938, 946, 946, 948, 951, 952, 952, 959, 960, 982, 982, 982, 996, 996, 996, 998, 998, 1089, 1089, 1091, 2542, 2542, 2543, 2544, 2545, 2548, 2551, 2555, 2556, 2559, 2568, 2587]}, "dispersion_cm-1": {"(ζ, 0, 0)": {"ζ = 0": [0, 0, 0, 56, 56, 56, 89, 89, 110, 118, 118, 118, 546, 546, 546, 559, 559, 591, 591, 596, 596, 596, 682, 692, 692, 692, 727, 727, 728, 762, 767, 767, 767, 772, 772, 774, 774, 774, 786, 797, 797, 797, 884, 884, 884, 913, 939, 948, 948, 948, 950, 950, 950, 960, 960, 982, 982, 982, 996, 996, 996, 998, 998, 1088, 1088, 1090, 2540, 2540, 2540, 2550, 2550, 2550, 2552, 2552, 2554, 2554, 2570, 2587], "ζ = 1/2": [25, 26, 41, 54, 55, 56, 85, 88, 103, 116, 116, 118, 546, 546, 547, 558, 558, 590, 591, 596, 596, 596, 681, 692, 692, 692, 727, 728, 729, 761, 767, 767, 767, 770, 772, 774, 775, 776, 786, 796, 796, 796, 884, 884, 884, 913, 939, 947, 947, 948, 951, 951, 952, 959, 960, 982, 982, 982, 995, 996, 996, 997, 998, 1089, 1089, 1091, 2541, 2541, 2542, 2546, 2547, 2551, 2552, 2552, 2555, 2557, 2569, 2587], "ζ = 1": [44, 46, 46, 49, 51, 67, 82, 88, 90, 113, 115, 119, 546, 547, 547, 558, 558, 589, 590, 595, 595, 596, 681, 691, 691, 692, 728, 730, 730, 761, 767, 768, 768, 769, 771, 775, 776, 776, 786, 795, 796, 796, 884, 885, 885, 914, 938, 946, 946, 948, 951, 952, 952, 959, 960, 982, 982, 982, 996, 996, 996, 998, 998, 1089, 1089, 1091, 2542, 2542, 2543, 2544, 2545, 2548, 2551, 2555, 2556, 2559, 2568, 2587]}, "(ζ, ζ, 0)": {"ζ = 0": [0, 0, 0, 56, 56, 56, 89, 89, 110, 118, 118, 118, 546, 546, 546, 559, 559, 591, 591, 596, 596, 596, 682, 692, 692, 692, 727, 727, 728, 762, 767, 767, 767, 772, 772, 774, 774, 774, 786, 797, 797, 797, 884, 884, 884, 913, 939, 948, 948, 948, 950, 950, 950, 960, 960, 982, 982, 982, 996, 996, 996, 998, 998, 1088, 1088, 1090, 2540, 2540, 2540, 2550, 2550, 2550, 2552, 2552, 2554, 2554, 2570, 2587], "ζ = 1/2": [30, 38, 51, 53, 53, 59, 86, 86, 93, 116, 116, 117, 546, 547, 547, 558, 558, 590, 590, 596, 596, 596, 681, 692, 692, 692, 729, 729, 729, 761, 767, 767, 767, 770, 770, 775, 775, 776, 786, 796, 796, 796, 884, 884, 884, 913, 938, 947, 947, 947, 951, 952, 952, 959, 959, 982, 982, 982, 996, 996, 996, 997, 998, 1089, 1089, 1090, 2541, 2542, 2543, 2546, 2547, 2548, 2550, 2552, 2556, 2561, 2567, 2587], "ζ = 1": [44, 46, 46, 49, 51, 67, 82, 88, 90, 113, 115, 119, 546, 547, 547, 558, 558, 589, 590, 595, 595, 596, 681, 691, 691, 692, 728, 730, 730, 761, 767, 768, 768, 769, 771, 775, 776, 776, 786, 795, 796, 796, 884, 885, 885, 914, 938, 946, 946, 948, 951, 952, 952, 959, 960, 982, 982, 982, 996, 996, 996, 998, 998, 1089, 1089, 1091, 2542, 2542, 2543, 2544, 2545, 2548, 2551, 2555, 2556, 2559, 2568, 2587]}, "(ζ, ζ, ζ)": {"ζ = 0": [0, 0, 0, 56, 56, 56, 89, 89, 110, 118, 118, 118, 546, 546, 546, 559, 559, 591, 591, 596, 596, 596, 682, 692, 692, 692, 727, 727, 728, 762, 767, 767, 767, 772, 772, 774, 774, 774, 786, 797, 797, 797, 884, 884, 884, 913, 939, 948, 948, 948, 950, 950, 950, 960, 960, 982, 982, 982, 996, 996, 996, 998, 998, 1088, 1088, 1090, 2540, 2540, 2540, 2550, 2550, 2550, 2552, 2552, 2554, 2554, 2570, 2587], "ζ = 1/4*": [20, 20, 38, 55, 55, 57, 88, 88, 101, 116, 117, 117, 546, 546, 546, 558, 558, 590, 590, 596, 596, 596, 681, 692, 692, 692, 728, 728, 728, 762, 767, 767, 767, 771, 771, 774, 775, 775, 786, 796, 796, 796, 884, 884, 884, 913, 939, 948, 948, 948, 951, 951, 952, 959, 959, 982, 982, 982, 996, 996, 996, 998, 998, 1089, 1089, 1090, 2541, 2541, 2541, 2548, 2548, 2551, 2551, 2551, 2556, 2556, 2569, 2587], "ζ = 1/2": [32, 32, 51, 51, 56, 63, 87, 87, 89, 115, 117, 117, 546, 546, 547, 558, 558, 590, 590, 596, 596, 596, 681, 692, 692, 692, 729, 729, 729, 761, 767, 767, 767, 771, 771, 774, 776, 776, 786, 796, 796, 796, 884, 884, 884, 913, 938, 947, 947, 947, 951, 951, 952, 960, 960, 982, 982, 982, 996, 996, 996, 998, 998, 1089, 1089, 1090, 2541, 2543, 2543, 2545, 2545, 2551, 2551, 2553, 2556, 2556, 2568, 2587]}}, "density_of_states": {"bin_width_cm-1": 200, "percent_of_modes": [15, 0, 13, 26, 27, 4, 0, 0, 0, 0, 0, 0, 15]}, "mean_frequency_cm-1": 970, "mean_frequency_by_element_cm-1": {"Cs": 54, "B": 719, "H": 1372}, "debye_temperature_of_the_mean_frequency_K": 1860, "widest_gap_cm-1": 1449, "branch_groups": [{"branches": 6, "range_cm-1": [0, 67], "kinetic_energy_percent": {"Cs": 88, "B": 11}}, {"branches": 6, "range_cm-1": [82, 119], "kinetic_energy_percent": {"B": 75, "H": 13, "Cs": 12}}, {"branches": 3, "range_cm-1": [546, 547], "kinetic_energy_percent": {"B": 85, "H": 15}}, {"branches": 2, "range_cm-1": [558, 559], "kinetic_energy_percent": {"B": 88, "H": 12}}, {"branches": 5, "range_cm-1": [589, 596], "kinetic_energy_percent": {"B": 90, "H": 10}}, {"branches": 1, "range_cm-1": [681, 682], "kinetic_energy_percent": {"B": 66, "H": 34}}, {"branches": 3, "range_cm-1": [691, 692], "kinetic_energy_percent": {"B": 73, "H": 27}}, {"branches": 3, "range_cm-1": [727, 730], "kinetic_energy_percent": {"B": 53, "H": 47}}, {"branches": 9, "range_cm-1": [761, 776], "kinetic_energy_percent": {"B": 63, "H": 37}}, {"branches": 1, "range_cm-1": [786, 786], "kinetic_energy_percent": {"B": 62, "H": 38}}, {"branches": 3, "range_cm-1": [795, 797], "kinetic_energy_percent": {"H": 56, "B": 44}}, {"branches": 3, "range_cm-1": [884, 885], "kinetic_energy_percent": {"B": 56, "H": 44}}, {"branches": 1, "range_cm-1": [913, 914], "kinetic_energy_percent": {"H": 62, "B": 38}}, {"branches": 1, "range_cm-1": [938, 939], "kinetic_energy_percent": {"H": 66, "B": 34}}, {"branches": 6, "range_cm-1": [946, 952], "kinetic_energy_percent": {"H": 74, "B": 26}}, {"branches": 2, "range_cm-1": [959, 960], "kinetic_energy_percent": {"B": 70, "H": 30}}, {"branches": 3, "range_cm-1": [982, 982], "kinetic_energy_percent": {"H": 53, "B": 47}}, {"branches": 5, "range_cm-1": [995, 998], "kinetic_energy_percent": {"H": 83, "B": 17}}, {"branches": 3, "range_cm-1": [1088, 1091], "kinetic_energy_percent": {"H": 58, "B": 42}}, {"branches": 11, "range_cm-1": [2540, 2570], "kinetic_energy_percent": {"H": 91}}, {"branches": 1, "range_cm-1": [2587, 2587], "kinetic_energy_percent": {"H": 90}}], "zero_point_energy_meV_per_atom": 180.3, "vibrational_free_energy_meV_per_atom": {"50 K": 180, "100 K": 178, "200 K": 172, "298 K": 164, "600 K": 117, "1000 K": 15}, "vibrational_entropy_J_per_K_mol_atoms": {"50 K": 2.0, "100 K": 4.2, "200 K": 7.2, "298 K": 10.2, "600 K": 19.5, "1000 K": 29.1}, "isochoric_heat_capacity_J_per_K_mol_atoms": {"50 K": 2.6, "100 K": 3.5, "200 K": 5.9, "298 K": 9.5, "600 K": 16.8, "1000 K": 20.6}, "isochoric_specific_heat_at_298_K_J_per_g_K": 0.607, "mean_on_site_force_constant_N_per_m": {"Cs": 26, "B": 443, "H": 149}, "rms_displacement_along_one_axis_at_298_K_Å": {"Cs": 0.17, "B": 0.157, "H": 0.21}, "rms_displacement_along_one_axis_at_0_K_Å": {"Cs": 0.052, "B": 0.068, "H": 0.139}}, "structure": {"cell": {"a": 11.272}, "sites": [["Cs", "8c", 0.25, 0.25, 0.25], ["B", "48h", 0, 0.0787, 0.1275], ["H", "48h", 0, 0.1338, 0.2184]], "relaxed_in": "r²SCAN", "starting_structure": "a measured one from the Crystallography Open Database"}, "ground_state": {"method": "r²SCAN", "program": "dft", "energy_above_hull_meV_per_atom": 0, "magnetic_order": "none"}, "notes_on_the_results": {"notes": ["The optical frequencies at Γ are without the shift of the longitudinal modes, which takes none above the highest.", "The zone's boundary is listed only where a wave doubles the cell. The softest mode there has 70% of its kinetic energy on Cs and 28% on B, and moves the atoms mostly across the wavevector."]}, "run_times": {"this_property": ["r²SCAN single point (26 atoms, 32 k-points): 10 s on 4 vCPUs (AMD EPYC).", "r²SCAN single point, 81 runs: from 7 s (26 atoms, 32 k-points) to 51 s (104 atoms, 8 k-points) on 16 vCPUs, summing to 23 min.", "r²SCAN DFPT permittivity and Born charges with their ground state (26 atoms, 3×3×3 k-mesh, further k-points of its own for the field's response): 10 s on 16 vCPUs (AMD EPYC).", "phonopy, phonon spectrum and thermal properties from given force constants (26 atoms): 8 s on 4 vCPUs (AMD EPYC).", "phonopy, phonon density of states from given force constants (26 atoms): 4 s on 4 vCPUs (AMD EPYC).", "phonopy, phonon dispersion from given force constants (26 atoms): 3 s on 4 vCPUs (AMD EPYC).", "Together these used 6.3 vCPU-hours."]}}